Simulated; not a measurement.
{"formula": "Zr3Sn", "space_group": "Pm-3m", "property": "electric field gradients and quadrupole couplings", "method": {"name": "r²SCAN", "program": "dft", "known_error": "In our tests on 74 crystals, 83 quadrupole couplings of various elements lay typically 10% from the measured ones, and within 25% four times in five, though small ones can be far off."}, "notes": ["The gradients are for atoms at rest. Vzz is the tensor's principal value of largest size. A coupling is the size of eQVzz/h, for the isotope's tabulated quadrupole moment Q (Stone, IAEA, INDC(NDS)-0833, 2021).", "Spin–orbit coupling is left out, which can move the gradients at and beside Sn. In our tests it moved some heavy elements' by next to nothing, and Bi's in Bi₂Se₃ by over half."], "caution": "The crystal's structure or ground state is in some doubt; see the notes after the results.", "values": {"sites": {"Zr": {"Vzz_1e21_V_per_m2": -6.7, "asymmetry": 0.0, "Vzz_axis": "along ⟨100⟩", "isotope": "91Zr", "quadrupole_coupling_size_MHz": 28.5, "highest_NQR_line_MHz": 8.55}, "Sn": {"Vzz_1e21_V_per_m2": 0.0}}}, "structure": {"cell": {"a": 4.468}, "sites": [["Zr", "3c", 0, 0.5, 0.5], ["Sn", "1a", 0, 0, 0]], "relaxed_in": "r²SCAN", "starting_structure": "a calculated one from the Alexandria database"}, "ground_state": {"method": "r²SCAN", "program": "dft", "energy_above_hull_meV_per_atom": 30, "magnetic_order": "none"}, "notes_on_the_results": {"notes": ["Among the atoms of Zr, Vzz lies along 3 different directions.", "The remaining notes are on the crystal's structure and ground state.", "Another structure of this formula, one from the Materials Project in space group Pm-3n, lies 6 meV per atom below the crystal."]}, "run_times": {"this_property": ["r²SCAN single point with electric field gradients, 2 runs (4 atoms): 9 s (4,394 k-points) and 47 s (11,664 k-points) on 4 vCPUs."]}}